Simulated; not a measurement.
{"formula": "NaV3(SO4)2(OH)6", "space_group": "R-3m", "property": "magnetic ground state among collinear orders", "method": {"name": "r²SCAN+U (U = 1 eV on V)", "program": "dft", "known_error": "On oxides and halides with a U in our tests, it told rightly whether a magnet has a net moment or is an antiferromagnet in 158 of 184, missed measured ordered moments by 0.3 μB on average, and gave an order to 10 of 11 that really have none. Its competing phases and elements may have used one too. Put on one zero, their energies agreed within 0.13 meV per atom in nine of ten, but about one magnetic run in fifty ended in another state."}, "notes": ["The moments are spins alone, and a site's is that within a sphere whose radius is about 0.4 of its atom's shortest bond.", "In our tests on oxides, the gap in r²SCAN with a U missed measured ones by 0.5 eV on average, and was about as often too wide as too narrow."], "caution": "Some of these results are doubtful; see the notes after them.", "values": {"magnetic_order": "ferromagnetic", "kind_of_order_is_decided_in_this_method": false, "net_moment_μB_per_formula_unit": 6.0, "magnetisation_T": 0.27, "site_moments_μB": {"V": 1.56}, "list_of_orders": [{"order": "spins opposed in none of the V–V pairs at 3.64 Å and all at 5.99 Å", "energy_meV_per_magnetic_atom": 0.0}, {"order": "parallel spins", "energy_meV_per_magnetic_atom": 0}, {"order": "spins opposed in 1/3 of the V–V pairs at 3.64 Å and 2/3 at 5.99 Å", "energy_meV_per_magnetic_atom": 7.7}, {"order": "spins opposed in 1/3 of the V–V pairs at 3.64 Å and 1/3 at 5.99 Å", "energy_meV_per_magnetic_atom": 7.7}]}, "structure": {"cell": {"a": 7.286, "c": 16.832}, "sites": [["Na", "3a", 0, 0, 0], ["V", "9d", 0.5, 0, 0.5], ["H", "18h", 0.1386, 0.8614, 0.5615], ["S", "6c", 0, 0, 0.3111], ["O", "6c", 0, 0, 0.3982], ["O", "18h", 0.111, 0.889, 0.7179], ["O", "18h", 0.127, 0.873, 0.1331]], "relaxed_in": "r²SCAN+U (U = 1 eV on V)", "starting_structure": "a measured one, of the deuterated compound, from the Crystallography Open Database"}, "ground_state": {"method": "r²SCAN+U", "program": "dft", "energy_above_hull_meV_per_atom": 0}, "notes_on_the_results": {"notes": ["By their coarse meshes of k-points, the list's energies can be several meV off.", "The magnetic order is undecided, since the lowest states are too close to rank with confidence. One of them has opposed spins and no net moment, and the values are for another.", "This is the lowest state found from nine collinear starts. The list's distances and energies, per V, are from rougher runs with fewer k-points, on the structure relaxed from parallel spins. With the full k-points, and relaxed only where that promised a gain, the best other state lies within 0.1 meV per V of it. The list leaves out further states, from +15.3 up.", "The electrons with a U may settle in several states, and this is the lowest that a search found in this cell."]}}